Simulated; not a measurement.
{"formula": "CoNiGa3", "space_group": "P2/m", "property": "relaxed structure and formation energy", "method": {"name": "r²SCAN", "program": "dft", "known_error": "On magnetic metals in our tests, it missed measured formation enthalpies by 0.08 eV per atom and volumes by 2% on average. Its competing phases and elements may have used any of our builds. Put on one zero, their energies agreed within 0.13 meV per atom in nine of ten, but about one magnetic run in fifty ended in another state."}, "notes": ["A learned potential took the relaxation's first steps, and DFT finished it. No distortion of lower symmetry was looked for, except any that an order of spins or orbitals brings, so the crystal may be unstable against one.", "The hull is built from a list of measured and predicted phases of these elements, in the same method. Most of those were relaxed by a learned potential and then loosely by DFT, which in a few left the potential's cell as it was.", "In our tests the cohesive energies of 22 transition metals missed by 0.4 eV per atom on average, and a compound carries its elements' errors in proportion.", "The states at the Fermi level are averaged over about 0.1 eV.", "A label such as Ga1 counts that element's sites, in the structure's order.", "The formation energy is relative to ferromagnetic fcc Co (lower in r²SCAN than its usual form), ferromagnetic fcc Ni and α-Ga.", "r²SCAN puts the magnetic metals Cr, Fe and Co too low in energy beside many of their compounds, so one that has been made can seem unstable, most of all where that element is among its competing phases. In our tests, the formation energies of CoSb, Co₂P, Zr₂Co, HfCo₂, FeGe, FeSi and Cr₃Si lay about 0.1 to 0.2 eV per atom above measured ones, but those of Pt's alloys with Cr or Fe (CrPt₃, FePt, FePt₃ and Fe₃Pt) lay about as far below."], "caution": "Some of these results are doubtful; see the notes after them.", "structure": {"cell": {"a": 6.566, "b": 2.676, "c": 8.164, "beta": 107.04}, "sites": [["Co", "2m", 0.1699, 0, 0.1724], ["Ni", "2m", 0.1959, 0, 0.6793], ["Ga", "2n", 0.1594, 0.5, 0.418], ["Ga", "2n", 0.1666, 0.5, 0.921], ["Ga", "2n", 0.4864, 0.5, 0.2438]], "relaxed_in": "r²SCAN", "before_relaxation": {"source": "a calculated one from the Alexandria database", "space_group": "P2/m", "cell": {"a": 6.677, "b": 2.707, "c": 8.262, "beta": 107.19}, "sites": [["Co", "2m", 0.1718, 0, 0.1733], ["Ni", "2m", 0.1955, 0, 0.6793], ["Ga", "2n", 0.1617, 0.5, 0.4189], ["Ga", "2n", 0.1657, 0.5, 0.9212], ["Ga", "2n", 0.4872, 0.5, 0.2436]]}}, "values": {"formation_energy_eV_per_atom": -0.261, "energy_above_hull_meV_per_atom": 51, "cohesive_energy_eV_per_atom": 3.84, "band_gap_eV": 0.0, "states_at_fermi_level_per_eV_per_atom": 0.4, "unenhanced_sommerfeld_coefficient_mJ_per_K2_per_mol_of_atoms": 0.94, "density_g_per_cm3": 7.91, "volume_Å3_per_atom": 13.71, "magnetic_order": "ferromagnetic", "kind_of_order_is_decided_in_this_method": false, "net_moment_μB_per_formula_unit": 0.22, "dimensions_of_bonding": 3, "is_polar": false, "nearest_neighbours_Å": {"Co–Ga": 2.4, "Ni–Ga": 2.4}, "neighbours": {"Co": "8 Ga at 2.40 to 2.50 Å and 2 Co at 2.68 Å", "Ni": "8 Ga at 2.40 to 2.60 Å and 2 Ni at 2.68 Å", "Ga1": "2 Co at 2.43 Å, 4 Ni (2 at 2.47 and 2 at 2.60 Å) and 6 Ga at 2.68 to 3.04 Å", "Ga2": "2 Ni at 2.44 Å, 4 Co (2 at 2.44 and 2 at 2.50 Å) and 6 Ga at 2.68 to 2.97 Å", "Ga3": "2 Co at 2.40 Å, 2 Ni at 2.40 Å and 6 Ga at 2.68 to 3.04 Å"}, "shortest_distances_of_other_pairs_Å": {"Co–Ni": 2.99}, "lowest_mixture_of_other_formulas": [{"formula": "Ni2Ga3", "space_group": "P-3m1", "share_of_atoms": 0.5, "formation_energy_eV_per_atom": -0.426, "structure_is_from": "the Materials Project"}, {"formula": "CoGa2", "space_group": "P4/mmm", "share_of_atoms": 0.3, "formation_energy_eV_per_atom": -0.204, "structure_is_by_analogy": true}, {"formula": "CoGa", "space_group": "Pm-3m", "share_of_atoms": 0.2, "formation_energy_eV_per_atom": -0.189, "structure_is_from": "the Materials Project"}], "energy_above_that_mixture_meV_per_atom": 51}, "notes_on_the_results": {"notes": ["Another structure of this formula, one from Alexandria in space group Imma, lies 17 meV per atom below the crystal. That structure has a formation energy of −0.278 eV per atom and 13.5 Å³ per atom, and is listed with 20 atoms in its primitive cell. On its own mesh of k-points, that structure's gap is zero in r²SCAN.", "The magnetic order is undecided, since the lowest states are too close to rank with confidence. DFT often gives a metal weak moments that the real one lacks, so this one's may not be real."]}, "run_times": {"relaxation_and_ground_state": ["The learned potential PET-OMat, first guess at the structure, which DFT may not use (10 atoms): 6 s on 4 vCPUs (AMD EPYC).", "r²SCAN single point, 2 runs (10 atoms): 11 s (216 k-points, light settings) and 25 s (60 k-points, spin-polarised) on 4 vCPUs.", "r²SCAN single point, 25 runs: from 9 s (10 atoms, 216 k-points, spin-polarised, light settings) to 1.7 min (40 atoms, 75 k-points, spin-polarised, light settings) on 16 vCPUs, summing to 12 min.", "r²SCAN relaxation, 11 runs: from 12 s (10 atoms, 280 k-points, 6 steps) to 3.0 min (20 atoms, 336 k-points, spin-polarised, 6 steps) on 16 vCPUs, summing to 11 min.", "r²SCAN single point, 4 runs (20 atoms, spin-polarised, light settings): from 43 s (108 k-points) to 65 s (120 k-points) on 16 vCPUs, summing to 3.4 min.", "r²SCAN single point with band energies (10 atoms, 672 k-points, bands at 452 k-points, spin-polarised): 27 s on 16 vCPUs (AMD EPYC).", "Together these used 7.4 vCPU-hours."]}}